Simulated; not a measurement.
{"formula": "Fr2IF", "space_group": "P4/nmm", "property": "electric field gradients and quadrupole couplings", "method": {"name": "r²SCAN+rVV10", "program": "dft", "known_error": "In our tests on 74 crystals, 83 quadrupole couplings of various elements lay typically 10% from the measured ones, and within 25% four times in five, though small ones can be far off."}, "notes": ["The gradients are for atoms at rest. Vzz is the tensor's principal value of largest size. A coupling is the size of eQVzz/h, for the isotope's tabulated quadrupole moment Q (Stone, IAEA, INDC(NDS)-0833, 2021). A site's number counts its element's sites in the structure's order.", "Spin–orbit coupling is left out, which can move the gradients at and beside I. In our tests it moved some heavy elements' by next to nothing, and Bi's in Bi₂Se₃ by over half.", "We haven't compared a gradient at Fr1 and Fr2 with measurement, so the known error doesn't cover it.", "The remaining notes are on the crystal's structure and ground state.", "Nearly all the compounds of Fr from which the hull is built are copies of like elements' compounds, so a missing competing phase is likelier than usual.", "The gap of a halide in r²SCAN+rVV10 is typically 25 to 35% too narrow, by our tests.", "With spin–orbit coupling a gap in r²SCAN+rVV10 is usually too narrow, so it needn't be nearer the real one than the gap without."], "values": {"sites": {"Fr1": {"Vzz_1e21_V_per_m2": 20.6, "asymmetry": 0.0}, "Fr2": {"Vzz_1e21_V_per_m2": -20.1, "asymmetry": 0.0}, "I": {"Vzz_1e21_V_per_m2": -2.05, "asymmetry": 0.0, "Vzz_axis": "along c", "isotope": "127I", "quadrupole_coupling_size_MHz": 34.2, "highest_NQR_line_MHz": 10.3}, "F": {"Vzz_1e21_V_per_m2": -0.29, "asymmetry": 0.0}}}, "structure": {"origin_choice": 2, "cell": {"a": 5.606, "c": 10.978}, "sites": [["Fr", "2a", 0.75, 0.25, 0], ["Fr", "2c", 0.25, 0.25, 0.3441], ["I", "2c", 0.25, 0.25, 0.7098], ["F", "2c", 0.25, 0.25, 0.0913]], "relaxed_in": "r²SCAN+rVV10", "starting_structure": "a guess, made by putting other elements into another crystal's structure, with its cell estimated from like compounds, by learned potentials and a fit to DFT's volumes"}, "ground_state": {"method": "r²SCAN+rVV10", "program": "dft", "energy_above_hull_meV_per_atom": 20, "magnetic_order": "none"}, "notes_on_the_results": {"notes": ["By Löwdin's projections, I's p orbital along the axis of Vzz holds 1.91 electrons, and the two across it 1.90 each on average. These counts move charge from anions to cations, so they compare only between sites with like neighbours, and to about 0.03 electron. In our tests an imbalance of under 0.2 electron followed the gradient poorly."]}, "run_times": {"this_property": ["r²SCAN+rVV10 single point with electric field gradients (8 atoms, 128 k-points): 45 s on 4 vCPUs (Intel Xeon).", "r²SCAN+rVV10 single point (8 atoms, 128 k-points): 48 s on 4 vCPUs (Intel Xeon).", "Together these used 6.2 vCPU-minutes."]}}